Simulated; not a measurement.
{"material": "GaN with Ca on 16.7% of the cation sites and Si on 16.7% of the cation sites, stress-free", "series": ["GaN with 8 X on cation sites and 8 Si on cation sites, in a cell of 48 formula units, stress-free: the element X changes", "GaN with 8 Ca on cation sites and 8 X on cation sites, in a cell of 48 formula units, stress-free: the element X changes", "GaN with n Ca on cation sites and n Si on cation sites, in a cell of 48 formula units, stress-free: the number n changes"], "method": "Plane-wave PAW DFT in our DFT code, with static nuclei, in a neutral periodic cell of 48 formula units, Ga32Ca8Si8N48. Structures were searched with the learned potential PET-MAD, which also proposed the steps, and relaxed on r²SCAN+rVV10's forces at the k-point (¼, ¼, ¼). Values in r²SCAN, PBEsol and LDA are each relaxed again in that functional, on its own lattice, and HSE06's are single points on the r²SCAN+rVV10 structures. Energies, gaps and charges are taken on four k-points that include Γ, after a search for lower electronic states, which also tries spin in the main method, and in the others if the gap is narrow. A gap is between the last filled and the first empty level there, a defect's included. The smooth cutoff is centred at 570 eV, or 510 eV in HSE06. The cell's size and c/a are free, and it keeps its hexagonal or cubic shape. The cations are in one fixed quasi-random arrangement. Coordinations are Hoppe's effective ones, with their weighted bond lengths. The layered structure is the wurtzite's own cell, relaxed with each column's mean buckling held at zero, so it needn't be a minimum. Rock salt and zinc blende have a quasi-random arrangement of their own. Two cells' levels are lined up by the mean electrostatic potential at their N atoms. There is no vibrational, surface or interface energy.", "known_errors": ["The checks against measurements give mean differences, for r²SCAN+rVV10 unless another method is named. Our marks were set beforehand. A value's is in brackets, and changes between compositions or stresses have to be within 50% of their size, with 80% going the right way.", "The lattice constant a, against AlScN and GaScN films: 0.8% off on 13 values (mark 1%); the changes are 31% off; 9 of 9 go the right way. This met our marks.", "The ratio c/a, against AlScN, AlBN, GaScN and ZnMgO films: 0.9% off on 20 values (mark 1.5%); the changes are 33% off; 12 of 12 go the right way. This met our marks.", "The HSE06 gap, against AlScN, AlBN, AlYN and ZnMgO films: 12% off on 13 values (mark 10%); the changes are 39% off; 7 of 8 go the right way. This missed our marks.", "The dopant's share past which rock salt is lower than wurtzite, against where it first appears in films: 33% off on 4 values (mark 25%). This missed our marks. It's 49% against 35 to 40% in AlScN, 37% against 58% in ZnMgO, and 19% against 30% in AlCrN.", "Other dopants weren't checked, nor the effects of vacancies or strain.", "VASP's r²SCAN+rVV10 differs by 1% on 7 energies (of 339 meV per formula unit on average).", "In undoped crystals, on 33 energies (of 350 meV per formula unit on average), the differences from the RPA are 3% for r²SCAN+rVV10, 5% for r²SCAN, 9% for PBEsol, 6% for LDA and 4% for HSE06.", "A doped cell's stress-free phases are searched twice, the second time harder. So a lower form may remain.", "Another quasi-random arrangement of the dopants changed 36 energies between phases by 5% on average, and 27 meV per formula unit at most."], "energy_over_the_wurtzite_phase_meV_per_formula_unit": {"layered hexagonal (held flat)": {"r²SCAN+rVV10": 415.6, "r²SCAN": 417.5, "PBEsol": 379.1, "LDA": 388.1, "HSE06": 419.9, "methods_agree_on_the_sign": "yes"}, "zinc blende": {"r²SCAN+rVV10": 34.2, "r²SCAN": 34.4, "PBEsol": 29.1, "LDA": 28.8, "HSE06": 37.0, "methods_agree_on_the_sign": "yes"}}, "lowest_of_these": {"r²SCAN+rVV10": "wurtzite", "r²SCAN": "wurtzite", "PBEsol": "wurtzite", "LDA": "wurtzite", "HSE06": "wurtzite"}, "changes": {"from": "GaN, stress-free", "the layered hexagonal (held flat) phase's energy over the wurtzite phase's, in meV per formula unit": {"r²SCAN+rVV10": -74.6, "r²SCAN": -77.9, "PBEsol": -89.0, "LDA": -98.9, "HSE06": -69.8, "methods_agree_on_the_sign": "yes"}, "the zinc blende phase's energy over the wurtzite phase's, in meV per formula unit": {"r²SCAN+rVV10": 20.5, "r²SCAN": 20.4, "PBEsol": 17.5, "LDA": 18.0, "HSE06": 18.1, "methods_agree_on_the_sign": "yes"}, "the wurtzite phase's gap, in eV": {"r²SCAN+rVV10": -0.58, "r²SCAN": -0.58, "PBEsol": -0.52, "LDA": -0.55, "HSE06": -0.61, "methods_agree_on_the_sign": "yes"}, "the wurtzite phase's last filled and first empty levels, in eV": {"HSE06": [0.31, -0.3]}}, "phases": {"wurtzite": {"search": "PET-MAD relaxed 51 starts, of which 51 kept this phase, and r²SCAN+rVV10 refined 2.", "r²SCAN+rVV10": {"a_A": 3.233, "c_A": 5.205, "c_over_a": 1.61, "mean_u": 0.3803, "least_and_most_buckling_of_a_column_A": [0.26, 0.82], "volume_per_cation_site_A3": 23.56, "by_element": {"Ga": {"coordination": 3.8, "bond_A": 1.945, "bader_charge_e": 1.64}, "Ca": {"coordination": 4.0, "bond_A": 2.258, "bader_charge_e": 1.45}, "Si": {"coordination": 3.8, "bond_A": 1.774, "bader_charge_e": 3.12}, "N": {"coordination": 3.3, "bond_A": 1.905, "bader_charge_e": -1.86}}}, "r²SCAN": {"a_A": 3.241, "c_A": 5.217}, "PBEsol": {"a_A": 3.238, "c_A": 5.211}, "LDA": {"a_A": 3.207, "c_A": 5.163}, "gap_eV": {"r²SCAN+rVV10": 1.79, "r²SCAN": 1.78, "PBEsol": 1.37, "LDA": 1.58, "HSE06": 2.65}}, "layered hexagonal (held flat)": {"r²SCAN+rVV10": {"a_A": 3.388, "c_A": 4.676, "c_over_a": 1.38, "mean_u": 0.5, "least_and_most_buckling_of_a_column_A": [0.0, 0.0], "volume_per_cation_site_A3": 23.24, "by_element": {"Ga": {"coordination": 3.6, "bond_A": 1.958, "bader_charge_e": 1.66}, "Ca": {"coordination": 4.7, "bond_A": 2.277, "bader_charge_e": 1.44}, "Si": {"coordination": 3.7, "bond_A": 1.781, "bader_charge_e": 3.1}, "N": {"coordination": 3.2, "bond_A": 1.919, "bader_charge_e": -1.86}}}, "r²SCAN": {"a_A": 3.391, "c_A": 4.789}, "PBEsol": {"a_A": 3.405, "c_A": 4.605}, "LDA": {"a_A": 3.375, "c_A": 4.548}, "gap_eV": {"r²SCAN+rVV10": 1.38, "r²SCAN": 1.59, "PBEsol": 1.1, "LDA": 1.32, "HSE06": 2.19}, "last_filled_and_first_empty_levels'_shifts_from_the_wurtzite_phase_eV": {"HSE06": [0.23, -0.23]}}, "rock salt": {"search": "PET-MAD relaxed 27 starts, of which 0 kept this phase, and r²SCAN+rVV10 refined 2.", "not_found": "In r²SCAN+rVV10 it distorted past our own limit of 0.40 Å rms. It ended 0.79 Å rms from that lattice's sites. That end lies at +501.8 meV per formula unit from the wurtzite phase."}, "zinc blende": {"search": "PET-MAD relaxed 51 starts, of which 51 kept this phase, and r²SCAN+rVV10 refined 2.", "r²SCAN+rVV10": {"a_A": 4.55, "volume_per_cation_site_A3": 23.55, "by_element": {"Ga": {"coordination": 3.8, "bond_A": 1.95, "bader_charge_e": 1.63}, "Si": {"coordination": 3.9, "bond_A": 1.777, "bader_charge_e": 3.12}, "Ca": {"coordination": 4.0, "bond_A": 2.238, "bader_charge_e": 1.44}, "N": {"coordination": 3.3, "bond_A": 1.91, "bader_charge_e": -1.84}}}, "r²SCAN": {"a_A": 4.56}, "PBEsol": {"a_A": 4.556}, "LDA": {"a_A": 4.514}, "gap_eV": {"r²SCAN+rVV10": 1.81, "r²SCAN": 1.82, "PBEsol": 1.39, "LDA": 1.58, "HSE06": 2.7}, "last_filled_and_first_empty_levels'_shifts_from_the_wurtzite_phase_eV": {"HSE06": [-0.15, -0.1]}}}, "r²SCAN+rVV10_structure_of_the_wurtzite_phase": {"cell_A": [[9.7, 0.0, 0.0], [0.0, 11.2, 0.0], [0.0, 0.0, 10.41]], "fractional_positions": {"Ga": "0.9969 0.9956 0.9998; 0.1754 0.2461 0.0009; 0.0030 0.1572 0.2492; 0.0006 0.9960 0.5002; 0.1681 0.2572 0.5011; 0.0007 0.1686 0.7490; 0.1658 0.4214 0.7395; 0.9868 0.6646 0.2496; 0.1643 0.9104 0.2486; 0.0023 0.5000 0.5024; 0.0004 0.6638 0.7467; 0.1539 0.9048 0.7496; 0.3356 0.1598 0.2507; 0.4992 0.4214 0.2542; 0.5014 0.2578 0.4976; 0.3281 0.5021 0.0154; 0.4967 0.7326 0.0037; 0.5092 0.9164 0.2558; 0.5164 0.7519 0.4965; 0.5114 0.9049 0.7529; 0.8409 0.2575 0.9980; 0.6698 0.1698 0.2534; 0.6686 0.0046 0.5045; 0.8381 0.2480 0.4984; 0.6680 0.1789 0.7459; 0.8411 0.4165 0.7457; 0.6702 0.4948 0.0073; 0.8262 0.9160 0.2598; 0.6696 0.4996 0.4973; 0.8340 0.7526 0.5072; 0.6748 0.6626 0.7453; 0.8365 0.9269 0.7473", "Ca": "0.1598 0.4066 0.2404; 0.3263 0.9895 0.9863; 0.3300 0.9940 0.4961; 0.3379 0.1635 0.7438; 0.5063 0.4291 0.7612; 0.3337 0.6920 0.7506; 0.6548 0.0200 0.9902; 0.8250 0.7547 0.9843", "Si": "0.0003 0.4979 0.0000; 0.1641 0.7329 0.0059; 0.1483 0.7456 0.4925; 0.5016 0.2664 0.0117; 0.3346 0.6621 0.2546; 0.3229 0.5013 0.5025; 0.8319 0.4202 0.2472; 0.6685 0.6637 0.2593", "N": "0.9947 0.9896 0.1898; 0.1673 0.2176 0.1803; 0.0040 0.1643 0.4361; 0.1737 0.4280 0.4521; 0.0060 0.0050 0.6851; 0.1473 0.2623 0.6842; 0.0074 0.1668 0.9390; 0.1544 0.4200 0.9594; 0.9641 0.5046 0.1707; 0.1736 0.7336 0.1846; 0.0017 0.6643 0.4368; 0.1413 0.8862 0.4295; 0.0000 0.5024 0.6884; 0.1367 0.7527 0.6560; 0.0277 0.6429 0.9450; 0.1370 0.8727 0.9424; 0.3364 0.9883 0.2145; 0.5057 0.2548 0.1875; 0.3344 0.1907 0.4330; 0.4852 0.4363 0.4426; 0.3303 0.9644 0.7185; 0.5200 0.2541 0.6721; 0.3590 0.1948 0.9580; 0.4952 0.4174 0.9846; 0.3466 0.5190 0.2016; 0.5029 0.7297 0.2084; 0.3106 0.6628 0.4305; 0.5255 0.9067 0.4356; 0.3179 0.5063 0.6652; 0.5332 0.7513 0.6715; 0.3168 0.6644 0.9680; 0.5096 0.8813 0.9346; 0.6705 0.0050 0.2054; 0.8359 0.2694 0.1912; 0.6708 0.1733 0.4372; 0.8403 0.4172 0.4183; 0.6674 0.0083 0.6935; 0.8388 0.2526 0.6866; 0.6576 0.2190 0.9375; 0.8513 0.4270 0.9399; 0.6793 0.5061 0.2055; 0.8121 0.7442 0.2093; 0.6732 0.6612 0.4272; 0.8339 0.9169 0.4481; 0.6984 0.5080 0.6734; 0.8389 0.7538 0.6982; 0.6399 0.6398 0.9272; 0.8418 0.9394 0.9239"}}, "run_times": ["one phase's search with PET-MAD, and its r²SCAN+rVV10 relaxations in our DFT code, 6 runs (96 atoms): 204 to 787 s each on 8 vCPUs (AMD EPYC, Intel Xeon).", "one route's r²SCAN+rVV10 relaxations and elastic bands in our DFT code, with starts and steps from PET-MAD (96 atoms): 924 s on 8 vCPUs (Intel Xeon).", "r²SCAN+rVV10 single points in our DFT code, with a search for lower electronic states and Bader charges (96 atoms): 772 s on 8 vCPUs (Intel Xeon).", "the phases, bands and saddle relaxed again in r²SCAN, in our DFT code, with steps from PET-MAD (96 atoms): 1,889 s on 8 vCPUs (Intel Xeon).", "r²SCAN single points in our DFT code, with a search for lower electronic states (96 atoms): 154 s on 8 vCPUs (Intel Xeon).", "the phases, bands and saddle relaxed again in PBEsol, in our DFT code, with steps from PET-MAD (96 atoms): 709 s on 8 vCPUs (Intel Xeon).", "PBEsol single points in our DFT code, with a search for lower electronic states (96 atoms): 84 s on 8 vCPUs (AMD EPYC).", "the phases, bands and saddle relaxed again in LDA, in our DFT code, with steps from PET-MAD (96 atoms): 659 s on 8 vCPUs (Intel Xeon).", "LDA single points in our DFT code, with a search for lower electronic states (96 atoms): 110 s on 8 vCPUs (Intel Xeon).", "HSE06 single points in our DFT code, with a search for lower electronic states (96 atoms): 2,537 s on 16 vCPUs (AMD EPYC)."]}